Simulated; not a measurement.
{"formula": "ScZn8", "space_group": "I4/mmm", "property": "plasma frequency and Fermi velocity", "method": {"name": "r²SCAN", "program": "The DFT code and BoltzTraP2 26.3.1", "known_error": "In our tests on 28 metals, its plasma frequencies missed the measured ones by 13% in the median and were mostly too high, most of all in the magnets Fe and FeSn, at 1.7 and 2.6 times the measured."}, "notes": ["BoltzTraP2 interpolated the bands from 357 irreducible k-points. The sums over the Fermi surface are at 300 K, without spin–orbit coupling. The plasma frequency is Drude's, unscreened. All electrons are taken to have one mean free path λ, which isn't calculated. Correlations that make electrons heavier are left out."], "structure": {"cell": {"a": 8.23, "c": 4.004}, "sites": [["Sc", "2a", 0, 0, 0], ["Zn", "8h", 0.3249, 0.3249, 0], ["Zn", "8i", 0.3416, 0, 0]], "relaxed_in": "r²SCAN", "starting_structure": "a calculated one from the Alexandria database"}, "values": {"plasma_frequency_eV": 5.62, "rms_fermi_velocity_1e5_m_per_s": 7.49, "resistivity_times_mean_free_path_1e-16_ohm_m2": 13.4, "lowest_plasma_frequency_eV": 4.97, "highest_plasma_frequency_eV": 6.75, "resistivity_times_mean_free_path_along_best_axis_1e-16_ohm_m2": 10.1, "resistivity_times_mean_free_path_along_worst_axis_1e-16_ohm_m2": 16.1}, "ground_state": {"method": "r²SCAN", "program": "dft", "energy_above_hull_meV_per_atom": 89, "magnetic_order": "none"}, "notes_on_the_results": {"notes": ["The plasma frequency is 4.97 eV in the ab plane and 6.75 along c, with a root mean square of 5.62. On their own k-mesh, these sums have 0.32 states per eV and atom at the Fermi level.", "The resistivity times λ is 16.1 × 10⁻¹⁶ Ω m² in the ab plane and 10.1 along c, with a harmonic mean of 13.4."]}, "run_times": {"this_property": ["r²SCAN single point with band energies (9 atoms, 320 k-points, bands at 78 k-points): 16 s on 4 vCPUs (AMD EPYC).", "r²SCAN single point with band energies, 4 runs (9 atoms, 320 k-points): from 7 s (bands at 159 k-points) to 13 s (bands at 320 k-points) on 16 vCPUs (AMD EPYC), summing to 44 s.", "BoltzTraP2, band interpolation and Boltzmann transport, 3 runs (9 atoms, 6 bands): from 10 s (78 irreducible k-points) to 13 s (357 irreducible k-points) on 4 vCPUs (Intel Xeon), summing to 35 s.", "Together these used 15 vCPU-minutes."]}}